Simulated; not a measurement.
{"formula": "La2IrAgC", "space_group": "P4/mmm", "property": "orbital make-up of the electronic states", "method": {"name": "r²SCAN, with Löwdin's projections of the states", "program": "our DFT code", "known_error": "In our tests on 61 crystals, our DFT code and VASP agreed within 0.05 eV on a centre and 1 point on a share nine times in ten, but another choice of orbitals often changes a share by 10 to 60% of itself, and typically moves a centre by 0.1 eV, or by 0.3 for an early metal's d and 0.7 for a metal's p."}, "notes": ["Our DFT code projects the states on free atoms' orbitals, made orthogonal by Löwdin's method, and our own script averages over energy, so counts and shares are approximate.", "A shell's centre is the mean energy of the middle 80% of its filled states, over all its element's atoms, and its marks are the means around their 10% and 90% points. Its count includes its share of the bonds, so a formally empty shell has one too.", "Energies are from the Fermi level, and states are counted down to −12 eV, or −17 for La 5d and C 2p. A shell may have gaps between its marks, so its centre is a mean and needn't be a level. Weight in a distant band can pull a mark far out, and the centre too.", "Densities of states are of both spins, and are converged to about 5%, except beside narrow peaks and in dips. Those at the Fermi level are averaged over about 0.1 eV, so beside a steep edge they take in its tail.", "The rest of the states lies in shells that aren't named, such as most elements' outer s, or in no orbital, as between the atoms. Most metals' empty p shells aren't projected on, so their neighbours' counts and shares take in part of that weight.", "The d shell of La is wide enough to take in part of the neighbours' states, so its weight in the filled states and at the Fermi level can be too high.", "The f shell of La is empty in the free atom, so its count is mixed in from other states, and its weight in the filled states and at the Fermi level depends much on the projection.", "These states are calculated without spin–orbit coupling, which would split Ir 5d."], "values": {"filled_shells": {"La 5d": {"electrons_per_atom": 2.1, "centre_eV": -2.44, "lower_mark_eV": -6.0, "upper_mark_eV": -0.4}, "La 4f": {"electrons_per_atom": 0.2, "centre_eV": -2.18, "lower_mark_eV": -5.2, "upper_mark_eV": -0.3}, "Ir 5d": {"electrons_per_atom": 7.6, "centre_eV": -3.13, "lower_mark_eV": -5.5, "upper_mark_eV": -1.7}, "Ag 4d": {"electrons_per_atom": 9.8, "centre_eV": -5.13, "lower_mark_eV": -5.3, "upper_mark_eV": -4.9}, "C 2p": {"electrons_per_atom": 3.2, "centre_eV": -3.7, "lower_mark_eV": -6.4, "upper_mark_eV": -1.2}}, "states_at_the_fermi_level_per_eV_per_atom": 0.36, "mean_states_per_eV_per_atom_in_ranges_from_the_fermi_level": {"−1.5 to 0 eV": 0.43, "−0.3 to 0 eV": 0.4, "0 to 0.3 eV": 0.39, "0 to 1.5 eV": 0.83}, "shares_at_the_fermi_level_percent": {"La 5d": 51, "Ir 5d": 13, "La 4f": 7, "C 2p": 4, "Ag 4d": 2, "the rest": 23}, "states_at_the_fermi_level_per_eV_per_atom_of_its_element": {"La 5d": 0.46, "La 4f": 0.061, "Ir 5d": 0.23, "Ag 4d": 0.033, "C 2p": 0.071}}, "structure": {"cell": {"a": 5.396, "c": 3.863}, "sites": [["La", "2e", 0, 0.5, 0.5], ["Ir", "1a", 0, 0, 0], ["Ag", "1c", 0.5, 0.5, 0], ["C", "1b", 0, 0, 0.5]], "relaxed_in": "r²SCAN", "starting_structure": "a calculated one from the Open Quantum Materials Database"}, "ground_state": {"method": "r²SCAN", "program": "our DFT code", "energy_above_hull_meV_per_atom": 0, "magnetic_order": "none"}, "notes_on_the_results": {"notes": ["Within 1.5 eV of the Fermi level the density of states, per eV and atom and averaged over about 0.1 eV, is highest (1.47) at the upper end of that range. Within 1.5 eV of the Fermi level it is lowest (0.36) at +0.05 eV."]}, "run_times": {"this_property": ["Our DFT code, r²SCAN single point with density of states (5 atoms, 441 k-points, 2,448-point k-mesh for the density of states): 26 s on 4 vCPUs (AMD EPYC)."]}}